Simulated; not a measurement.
{"material": "amorphous Sr₀.₆B₀.₄O₀.₇₃N₀.₃₁ on GaSb", "family": "amorphous insulators on silicon, germanium and other cubic channels", "design": {"channel": "GaSb", "host": "Sr", "guest": "B", "share": 0.4, "nitrogen": 0.3}, "what": "one cell of amorphous Sr₀.₆B₀.₄O₀.₇₃N₀.₃₁", "formula": "Sr34B23N17O43", "method": "Quenched from the melt with the learned potential PET-MAD, which also gave the vibrations, and relaxed with its cell in r²SCAN (our DFT code). The gap with vibrations is from one snapshot, so its difference from the gap at rest is noisy. A gap is at Γ. It passes over one filled level for every 20 anions, and up to as many empty ones that are spread over fewer than ten atoms. The optical permittivity is from r²SCAN in VASP.", "check_against_measurements": {"summary": "This method failed its check, against internal photoemission from one group on 12 channels and photoemission from seven groups on silicon. Between channels, a change in the insulator's conduction edge over the channel's valence edge was 0.68 eV off (root mean square), where 0.5 was allowed and predicting no change gives 0.70. A change of insulator was 0.69 eV off for electrons, against 0.64, and 0.87 for holes, against 0.92. Without silica, both were about twice as far off as predicting no change. Against internal photoemission, the conduction edges of insulators other than silica lay 0.5 eV too low on silicon, on average, and 0.5 eV too high on germanium. Barriers for holes were 0.7 eV too high on average, and Al₂O₃'s and HfO₂'s on silicon 0.9 to 2.3 eV too high. Nine of the alloy channels weren't compared, SiGe among them. The channel's gap, which the barrier for electrons subtracts, is unchecked, as are the density, the permittivity and the bonds.", "properties": {}}, "caveats": ["By our own rule, a cell is partly crystallised if its cations' strongest Bragg peak is over half a perfect crystal's. Glassy ones have 0.15 to 0.4 of it, and some lie between.", "The hybrid's gaps of these glasses can miss those of real films by about 2 eV either way. Silica's is 9.9 eV against a measured 8.9 (Afanas'ev and Stesmans, 2000)."], "quench_ps": 14.1, "partly_crystallised": false, "density_g_cm3": 3.64, "optical_permittivity_zz": 3.054, "gap_ev": {"r2scan": 2.09, "hse06": 2.904, "dielectric_dependent_pbe0": 4.191, "dielectric_dependent_pbe0_with_vibrations": 4.041}, "cations": {"B": {"anions_around": 2.609, "median_bond_angstrom": 1.377}, "Sr": {"anions_around": 6.059, "median_bond_angstrom": 2.57}}, "largest_force_left_ev_angstrom": 0.042, "structure_from_learned_potential": {"lattice_angstrom": [[12.426, 0.0, 0.0], [0.0, 12.426, 0.0], [0.0, 0.0, 12.426]], "sites_fractional": [["O", 0.0739, 0.0763, 0.5174], ["O", 0.2932, 0.2864, 0.2608], ["Sr", 0.4063, 0.1315, 0.3356], ["O", 0.2511, 0.8181, 0.8655], ["B", 0.2817, 0.8824, 0.9518], ["B", 0.7909, 0.0147, 0.1845], ["B", 0.6348, 0.1153, 0.1332], ["B", 0.5727, 0.371, 0.454], ["N", 0.1837, 0.619, 0.0546], ["Sr", 0.1072, 0.2592, 0.392], ["O", 0.221, 0.972, 0.9793], ["Sr", 0.9271, 0.2468, 0.1479], ["Sr", 0.3694, 0.6969, 0.1067], ["O", 0.2629, 0.31, 0.529], ["B", 0.3472, 0.2996, 0.8314], ["Sr", 0.1638, 0.4363, 0.1735], ["B", 0.5156, 0.5865, 0.9515], ["O", 0.6119, 0.2157, 0.705], ["O", 0.8594, 0.9134, 0.5218], ["B", 0.9787, 0.0809, 0.9145], ["O", 0.1844, 0.0663, 0.3612], ["B", 0.8542, 0.4675, 0.1862], ["Sr", 0.5128, 0.5217, 0.7044], ["B", 0.3234, 0.8711, 0.3106], ["Sr", 0.827, 0.7716, 0.8065], ["O", 0.9026, 0.5419, 0.5044], ["B", 0.6412, 0.7507, 0.0045], ["Sr", 0.1513, 0.0079, 0.1704], ["O", 0.416, 0.9054, 0.3394], ["O", 0.1436, 0.2331, 0.1532], ["N", 0.8188, 0.9306, 0.2413], ["O", 0.029, 0.1458, 0.8358], ["O", 0.6374, 0.7117, 0.7684], ["B", 0.759, 0.9133, 0.5699], ["O", 0.7119, 0.8242, 0.9976], ["O", 0.7998, 0.1924, 0.6544], ["N", 0.2316, 0.313, 0.8158], ["O", 0.5126, 0.4319, 0.5251], ["O", 0.907, 0.2061, 0.348], ["Sr", 0.5812, 0.0191, 0.6672], ["Sr", 0.1273, 0.4645, 0.5698], ["Sr", 0.7076, 0.2492, 0.2982], ["Sr", 0.4327, 0.0533, 0.9979], ["Sr", 0.929, 0.3094, 0.7751], ["N", 0.0727, 0.7404, 0.1928], ["O", 0.4207, 0.3601, 0.7757], ["Sr", 0.8529, 0.3202, 0.5147], ["N", 0.3771, 0.6639, 0.6686], ["Sr", 0.1859, 0.1726, 0.9604], ["O", 0.6639, 0.9169, 0.5118], ["Sr", 0.9976, 0.7655, 0.5566], ["B", 0.1745, 0.0486, 0.4727], ["Sr", 0.997, 0.578, 0.3241], ["O", 0.4169, 0.6133, 0.9115], ["N", 0.9718, 0.4508, 0.165], ["O", 0.7563, 0.9227, 0.6822], ["Sr", 0.5736, 0.2947, 0.8974], ["O", 0.5756, 0.7202, 0.3292], ["Sr", 0.167, 0.1932, 0.6512], ["B", 0.1222, 0.7969, 0.284], ["N", 0.8164, 0.5784, 0.2209], ["Sr", 0.93, 0.0291, 0.6782], ["O", 0.6804, 0.3883, 0.4355], ["B", 0.8021, 0.5016, 0.7699], ["O", 0.0225, 0.3061, 0.6027], ["O", 0.5195, 0.2878, 0.4008], ["N", 0.0798, 0.4613, 0.8353], ["O", 0.0616, 0.8223, 0.3702], ["Sr", 0.6299, 0.9157, 0.3245], ["O", 0.3797, 0.2173, 0.8989], ["N", 0.7527, 0.1005, 0.1293], ["N", 0.2557, 0.0163, 0.5475], ["Sr", 0.2351, 0.6134, 0.8489], ["B", 0.1286, 0.6814, 0.1197], ["O", 0.0144, 0.0855, 0.0199], ["O", 0.3755, 0.8614, 0.0051], ["B", 0.3693, 0.0051, 0.5617], ["O", 0.8806, 0.6544, 0.6606], ["O", 0.7507, 0.2233, 0.8373], ["N", 0.1752, 0.6643, 0.5978], ["O", 0.588, 0.1556, 0.0425], ["Sr", 0.8653, 0.7624, 0.1365], ["B", 0.6417, 0.6954, 0.6652], ["B", 0.7203, 0.2112, 0.7296], ["Sr", 0.3501, 0.4263, 0.3884], ["B", 0.2784, 0.6559, 0.6254], ["B", 0.2496, 0.2171, 0.1878], ["B", 0.5133, 0.6449, 0.2916], ["O", 0.4441, 0.0799, 0.5263], ["O", 0.9394, 0.7324, 0.961], ["N", 0.6275, 0.6639, 0.5672], ["Sr", 0.4415, 0.262, 0.5995], ["B", 0.8674, 0.5589, 0.6099], ["O", 0.0322, 0.8681, 0.7184], ["N", 0.7777, 0.3785, 0.171], ["Sr", 0.717, 0.5774, 0.4123], ["N", 0.236, 0.8307, 0.2681], ["N", 0.8135, 0.4682, 0.6684], ["Sr", 0.0543, 0.8691, 0.908], ["Sr", 0.9466, 0.0092, 0.3818], ["O", 0.578, 0.0904, 0.2263], ["B", 0.1565, 0.3898, 0.8251], ["Sr", 0.9651, 0.547, 0.9831], ["O", 0.9057, 0.0048, 0.8811], ["O", 0.801, 0.5213, 0.8691], ["Sr", 0.7178, 0.0362, 0.928], ["Sr", 0.2199, 0.8609, 0.6713], ["O", 0.5449, 0.9806, 0.8559], ["O", 0.3039, 0.1283, 0.1484], ["Sr", 0.4667, 0.8049, 0.8287], ["Sr", 0.4715, 0.7686, 0.5114], ["Sr", 0.6441, 0.5118, 0.1297], ["O", 0.4095, 0.9181, 0.6241], ["O", 0.1478, 0.4602, 0.3678], ["O", 0.5613, 0.4883, 0.945], ["N", 0.4537, 0.5673, 0.2534], ["N", 0.568, 0.6756, 0.0145]]}, "structure_after_r2scan": {"lattice_angstrom": [[12.548, 0.002, 0.303], [0.002, 12.658, 0.031], [0.303, 0.031, 11.937]], "sites_fractional": [["O", 0.0763, 0.0791, 0.5248], ["O", 0.2972, 0.2859, 0.2555], ["Sr", 0.4044, 0.1324, 0.336], ["O", 0.2475, 0.8147, 0.864], ["B", 0.2797, 0.8777, 0.951], ["B", 0.7899, 0.0251, 0.1782], ["B", 0.629, 0.1152, 0.1305], ["B", 0.5653, 0.3658, 0.4579], ["N", 0.1886, 0.6119, 0.0546], ["Sr", 0.1096, 0.2607, 0.3979], ["O", 0.2218, 0.9671, 0.9807], ["Sr", 0.9275, 0.2496, 0.1558], ["Sr", 0.372, 0.6914, 0.1083], ["O", 0.2588, 0.3127, 0.5385], ["B", 0.3361, 0.2998, 0.8374], ["Sr", 0.1704, 0.4263, 0.163], ["B", 0.519, 0.5892, 0.94], ["O", 0.6095, 0.2173, 0.7037], ["O", 0.8572, 0.9092, 0.5232], ["B", 0.9751, 0.0784, 0.9225], ["O", 0.1998, 0.0741, 0.3677], ["B", 0.8648, 0.4652, 0.1877], ["Sr", 0.5062, 0.5232, 0.7007], ["B", 0.3281, 0.8638, 0.3117], ["Sr", 0.8303, 0.7814, 0.8044], ["O", 0.8919, 0.5369, 0.5005], ["B", 0.6384, 0.7506, 0.0051], ["Sr", 0.1562, 0.0046, 0.1839], ["O", 0.4182, 0.8961, 0.3435], ["O", 0.1444, 0.225, 0.1634], ["N", 0.8204, 0.9452, 0.2387], ["O", 0.0225, 0.1489, 0.8421], ["O", 0.6462, 0.7149, 0.761], ["B", 0.7571, 0.9137, 0.5759], ["O", 0.7062, 0.8256, 0.0059], ["O", 0.799, 0.1926, 0.6534], ["N", 0.2217, 0.3187, 0.8488], ["O", 0.4998, 0.4268, 0.5271], ["O", 0.9066, 0.2047, 0.3534], ["Sr", 0.5781, 0.0254, 0.6644], ["Sr", 0.1233, 0.4669, 0.5787], ["Sr", 0.6994, 0.2457, 0.301], ["Sr", 0.4272, 0.0476, 0.9942], ["Sr", 0.9216, 0.3104, 0.7823], ["N", 0.079, 0.7384, 0.1965], ["O", 0.4065, 0.3669, 0.7829], ["Sr", 0.852, 0.3256, 0.5123], ["N", 0.3704, 0.664, 0.6546], ["Sr", 0.1818, 0.1615, 0.9662], ["O", 0.6638, 0.9086, 0.518], ["Sr", 0.9969, 0.7685, 0.5488], ["B", 0.1799, 0.0543, 0.4823], ["Sr", 0.0043, 0.5699, 0.3201], ["O", 0.4215, 0.6173, 0.903], ["N", 0.9815, 0.4397, 0.1653], ["O", 0.7527, 0.9352, 0.6907], ["Sr", 0.56, 0.2941, 0.8954], ["O", 0.5891, 0.7222, 0.3135], ["Sr", 0.1601, 0.1978, 0.6644], ["B", 0.1279, 0.8034, 0.2806], ["N", 0.8376, 0.5817, 0.198], ["Sr", 0.9292, 0.032, 0.678], ["O", 0.6738, 0.3775, 0.449], ["B", 0.8023, 0.498, 0.7922], ["O", 0.0189, 0.3074, 0.6032], ["O", 0.5152, 0.2866, 0.399], ["N", 0.0827, 0.473, 0.818], ["O", 0.0653, 0.8558, 0.3575], ["Sr", 0.632, 0.9164, 0.3212], ["O", 0.3716, 0.2037, 0.8787], ["N", 0.7465, 0.1061, 0.1207], ["N", 0.2567, 0.025, 0.5618], ["Sr", 0.2414, 0.6163, 0.8412], ["B", 0.1361, 0.6771, 0.1221], ["O", 0.014, 0.0737, 0.0283], ["O", 0.3722, 0.8555, 0.0022], ["B", 0.3695, 0.0077, 0.5682], ["O", 0.8767, 0.6568, 0.6564], ["O", 0.7409, 0.2298, 0.8407], ["N", 0.1736, 0.6685, 0.5813], ["O", 0.5784, 0.1536, 0.0404], ["Sr", 0.8655, 0.7682, 0.1428], ["B", 0.651, 0.6853, 0.6568], ["B", 0.7161, 0.2143, 0.7294], ["Sr", 0.3505, 0.4272, 0.3864], ["B", 0.2752, 0.6592, 0.6074], ["B", 0.2514, 0.2135, 0.189], ["B", 0.5242, 0.6476, 0.2846], ["O", 0.4449, 0.0807, 0.529], ["O", 0.9376, 0.7368, 0.9599], ["N", 0.6311, 0.6464, 0.5596], ["Sr", 0.4317, 0.2599, 0.6071], ["B", 0.8607, 0.5603, 0.6116], ["O", 0.0252, 0.8673, 0.7168], ["N", 0.7811, 0.3842, 0.1929], ["Sr", 0.7172, 0.5576, 0.3895], ["N", 0.2442, 0.8243, 0.2658], ["N", 0.8142, 0.4737, 0.6845], ["Sr", 0.0526, 0.8735, 0.914], ["Sr", 0.9431, 0.0164, 0.3838], ["O", 0.5746, 0.0857, 0.2298], ["B", 0.1529, 0.3986, 0.8339], ["Sr", 0.975, 0.5559, 0.9908], ["O", 0.9031, 0.0058, 0.8868], ["O", 0.8047, 0.5029, 0.8981], ["Sr", 0.7128, 0.0367, 0.9187], ["Sr", 0.2161, 0.8585, 0.6652], ["O", 0.5436, 0.9756, 0.854], ["O", 0.3048, 0.1264, 0.1458], ["Sr", 0.469, 0.8057, 0.8198], ["Sr", 0.4861, 0.7685, 0.5094], ["Sr", 0.6825, 0.5098, 0.0857], ["O", 0.4076, 0.9182, 0.626], ["O", 0.1512, 0.4561, 0.365], ["O", 0.5638, 0.493, 0.9225], ["N", 0.459, 0.5727, 0.258], ["N", 0.5703, 0.6724, 0.0074]]}, "run_times": ["r²SCAN and HSE06 on the channel's crystal in our DFT code (8 atoms): 64 s on 16 vCPUs (AMD EPYC).", "melt, quench and vibrations of the glass with PET-MAD, 6 runs (117 atoms): 957 to 3,078 s each on 4 vCPUs (AMD EPYC, Intel Xeon).", "r²SCAN relaxation of the glass in our DFT code, 6 runs (117 atoms): 251 to 1,300 s each on 16 vCPUs (AMD EPYC, Intel Xeon).", "levels of the glass in our DFT code, once with HSE06 and twice with dielectric-dependent PBE0, 6 runs (117 atoms): 230 to 487 s each on 16 vCPUs (AMD EPYC, Intel Xeon).", "melt and quench of the insulator on the channel with PET-MAD, 10 runs (272 atoms): 615 to 1,948 s each on 16 vCPUs (AMD EPYC, Intel Xeon).", "r²SCAN relaxation of the stack in our DFT code, 10 runs (272 atoms): 519 to 1,166 s each on 16 vCPUs (AMD EPYC, Intel Xeon)."]}